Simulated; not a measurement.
{"formula": "Li7N2H", "space_group": "R-3m", "property": "Bader charges", "method": {"name": "r²SCAN, with Bader's analysis of the density", "program": "our DFT code", "known_error": "In our tests on over 100 crystals, our DFT code's and VASP's mean charges of an element differed by 0.01 e in the median, and by about 0.3 e at most, in perchlorates, where our DFT code's match a calculation with all the electrons."}, "notes": ["A Bader charge is not an oxidation state: in a salt it's usually smaller, and in an alloy it also counts how the atoms share the space.", "Our own script averages the atoms' charges, and gives any maximum of the density on a bond between two like atoms of a non-metal or metalloid to those atoms.", "The remaining notes are on the crystal's structure and ground state.", "The gap in r²SCAN is typically 20 to 30% too narrow, by our tests."], "values": {"mean_charges_e": {"Li": 0.85, "N": -2.51, "H": -0.93}, "mean_basin_volumes_Å3": {"Li": 3.6, "N": 29.9, "H": 21.4}}, "structure": {"cell": {"a": 3.541, "c": 29.356}, "sites": [["Li", "3a", 0, 0, 0], ["Li", "6c", 0, 0, 0.1302], ["Li", "6c", 0, 0, 0.2757], ["Li", "6c", 0, 0, 0.4075], ["N", "6c", 0, 0, 0.0657], ["H", "3b", 0, 0, 0.5]], "relaxed_in": "r²SCAN", "starting_structure": "a calculated one from the Alexandria database"}, "ground_state": {"method": "r²SCAN", "program": "our DFT code", "energy_above_hull_meV_per_atom": 35, "magnetic_order": "none"}, "run_times": {"this_property": ["Our DFT code, r²SCAN single point with Bader charges (10 atoms, 432 k-points): 9 s on 4 vCPUs (Intel Xeon)."]}}